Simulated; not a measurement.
{"formula": "Cs2Cu2ThSe4", "space_group": "C2/m", "property": "spin–orbit splittings at the band edges", "method": {"name": "r²SCAN with spin–orbit coupling", "program": "dft", "known_error": "In our tests on 11 semiconductors with no atom heavier than tellurium, r²SCAN's split-off energies were typically 5% under the measured ones (in Carrier and Wei, arXiv:cond-mat/0403409), while its gaps are usually too narrow, and its spin splittings have had only one test against measurement (Sakano et al., arXiv:1205.3005)."}, "notes": ["The bands, and so the gap, were made self-consistent with spin–orbit coupling, with no atom moved.", "The crystal has an inversion, which with time reversal keeps every level twofold, so no band's spins are split.", "The remaining notes are on the crystal's structure and ground state.", "r²SCAN+rVV10 puts Cu's and Ag's filled d levels too high, so such a compound's gap is typically 0.6 to 1.1 eV too narrow, and can close."], "values": {"r²SCAN_gap_without_the_coupling_eV": 1.05, "r²SCAN_gap_with_the_coupling_eV": 1.04, "valence_top_at": "Γ", "conduction_bottom_at": "Γ", "valence_spin_splitting_meV": 0, "valence_spin_splitting_coefficient_α_eV_Å": 0, "conduction_spin_splitting_meV": 0, "conduction_spin_splitting_coefficient_α_eV_Å": 0}, "structure": {"cell": {"a": 15.228, "b": 4.202, "c": 8.364, "beta": 108.24}, "sites": [["Cs", "4i", 0.1411, 0, 0.5622], ["Cu", "4i", 0.3236, 0, 0.0156], ["Th", "2a", 0, 0, 0], ["Se", "4i", 0.1985, 0, 0.1548], ["Se", "4i", 0.4779, 0, 0.2285]], "relaxed_in": "r²SCAN+rVV10", "starting_structure": "a calculated one from the Alexandria database"}, "ground_state": {"method": "r²SCAN+rVV10", "program": "dft", "energy_above_hull_meV_per_atom": 0, "magnetic_order": "none"}, "notes_on_the_results": {"notes": ["Without the coupling, neither edge is a threefold level that lies clear of the other bands, so no split-off energy is given."]}, "run_times": {"this_property": ["r²SCAN single point, 2 runs (9 atoms): 7 s (36 k-points) and 26 s (160 k-points) on 4 vCPUs (Intel Xeon).", "r²SCAN single point with band energies (9 atoms, 36 k-points, bands at 98 k-points): 12 s on 16 vCPUs (Intel Xeon).", "r²SCAN single point with band energies (9 atoms, 36 k-points, bands at 38 k-points): 14 s on 4 vCPUs (Intel Xeon).", "r²SCAN+SOC single point with band energies (9 atoms, 36 k-points, with a search for the band edges over many further k-points): 12 s on 16 vCPUs (Intel Xeon).", "Together these used 9.5 vCPU-minutes."]}}